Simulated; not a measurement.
{"material": "amorphous ZrSiO₄", "defect": "Sb in place of Si", "method": "These results are calculated by density functional theory, in the hybrid HSE06 unless a key names another functional. The film is modelled by 6 periodic cells, with no surface, which were chosen from 8 for a low energy, a wide gap and few dangling bonds. First the learned potential PET-MAD-S 1.6 quenched them from the melt at about 70 K/ps, with springs to keep hot anions from pairing. r²SCAN then aged each by keeping whichever of over 100 local disturbances lowered it, and r²SCAN+rVV10 relaxed it to zero stress. Plain r²SCAN then relaxed its atoms once more. Each site is a random Si atom of a cell. The film only relaxes about the defect, and isn't melted or annealed with it, so an impurity that was there during growth may be bonded otherwise. Our plane-wave PAW DFT code relaxed each charge at fixed volume and spin, first in r²SCAN (500 eV) from distorted starts and from the neighbouring charges' structures, and then in HSE06 (450 eV) from the best of those, at Γ. Spin–orbit coupling and zero-point motion are left out. Charged cells have Kumagai and Oba's correction, and vertical levels that of Gake et al., both in our own code, with the film's dielectric constants from perturbation theory in r²SCAN, at Γ in one to three of its cells.", "known_error": "In our tests, mostly on vacancies, H and main-group guests in oxides and nitrides, a site's thermodynamic level in HSE06 moved by 0.05 eV in VASP at the same structures (root mean square), by 0.2 in a cell four times as large, and by 0.2 with 60% more starts, which moved a mean of six sites by 0.1. Most hardly moved, and a few by 1 eV or more. Those starts moved HSE06's vertical levels by 0.4 eV, and formation energies in both HSE06 and r²SCAN by 0.2, apart from two sites in Si₃N₄. Where we compared them, HSE06's gaps of such cells lay from about 1.5 eV under measured ones (SiO₂ and AlN) to about 1 over (Nb₂O₅), so whether a level near an edge is in a real film's gap isn't settled.", "check_against_measurements": "In HSE06, eleven vertical levels in amorphous oxides were 0.9 eV from measured absorption, photoemission and detrapping energies (root mean square), which misses our bar of 0.6, though an absorption also has the attraction that these leave out. The error in a change was 1.2 eV, against 2.1 for predicting none. HSE06's thermodynamic levels in two silicate glasses failed against redox potentials in melts: under 80% of pairs were in order, and changes were worse than predicting none. A melt compensates each charge and these cells don't, and the errors follow the defect's charge, by about 1 eV for each unit.", "definitions": "A level is the Fermi level at which two relaxed charges are equal in energy, whatever barrier lies between them. A vertical level keeps the atoms of its first charge, and has no attraction between electron and hole. Each method's edges are its own highest filled and lowest empty levels of the same cell with nothing added. They can be tail states, and they and the film's own traps can lie on the miscoordinated atoms that a fast quench leaves. U is the level at which a charge gains an electron less that at which it loses one. It is given only at sites where every carrier is on or beside the defect, and the spin on the Sb changes in both steps with no bond between anions made or broken, so its mean needn't be the difference of the mean levels. A carrier counts as spread if under about half of it lies in a sphere of 15 atoms' volume. So small a cell can't hold a shallow, hydrogen-like state. A state with no unpaired electron is spin-restricted. Each method has its own state of each charge, which is the lowest that it found, except that one with a spread carrier has to be 0.7 eV lower to count, and one with a carrier trapped elsewhere 0.5 eV. Charges that weren't tried can be lower, as the film itself can trap further carriers. A bond is any contact within 0.45 Å of the covalent radii's sum that no third atom bridges at over 80°. Formation energies have the Fermi level at the method's own valence edge, and exchange atoms with rhombohedral Sb and Si. They leave out what the glass itself gained, where undoing the defect shows a gain. If the Sb held all the change, its formal valence would be the charge plus 4. An atom's spin or share is that in its Voronoi cell.", "charges_tried": ["+1", "0", "−1"], "site": "4 of 6", "place_angstrom": [9.07, 8.97, 9.78], "bonds_of_the_Si_that_was_there_in_r2scan": "O at 1.61, O at 1.61, O at 1.63, O at 1.63 Å", "the_host_cells_atoms_by_number_of_bonds_in_r2scan": {"O": {"2": 33, "3": 35, "4": 4}, "Si": {"4": 17, "5": 1}, "Zr": {"6": 12, "7": 6}}, "structure_before_relaxing_made_from_the_r2scan_host": {"lattice_angstrom": [[10.846, 0.21, 0.172], [0.213, 11.21, -0.001], [0.174, 0.002, 11.579]], "positions_angstrom": {"O1": [8.57, 2.97, 5.72], "O2": [5.64, 5.41, 5.76], "O3": [2.3, 5.78, 4.35], "O4": [2.47, 7.05, 11.01], "O5": [10.62, 5.9, 10.34], "O6": [0.46, 8.0, 5.78], "O7": [3.17, 10.49, 6.96], "O8": [10.67, 8.79, 9.89], "O9": [7.76, 0.84, 7.7], "O10": [6.37, 3.26, 7.26], "O11": [8.54, 9.72, 11.1], "O12": [6.51, 10.5, 3.13], "O13": [4.88, 1.15, 6.89], "O14": [5.99, 8.44, 1.15], "O15": [8.59, 6.03, 6.88], "O16": [7.96, 0.76, 4.34], "O17": [9.35, 3.87, 8.25], "O18": [7.89, 5.31, 4.38], "O19": [8.63, 9.18, 2.43], "O20": [5.11, 4.96, 3.17], "O21": [10.16, 7.31, 1.25], "O22": [7.58, 3.14, 3.2], "O23": [6.12, 10.3, 8.49], "O24": [3.49, 7.21, 6.15], "O25": [8.72, 9.7, 8.37], "O26": [3.63, 1.15, 0.22], "O27": [5.93, 10.76, 11.04], "O28": [5.2, 2.65, 4.39], "O29": [7.35, 4.81, 9.73], "O30": [5.32, 3.8, 11.09], "O31": [1.43, 4.14, 6.66], "O32": [4.11, 11.25, 4.72], "O33": [5.93, 7.72, 7.25], "O34": [2.47, 8.64, 8.59], "O35": [10.5, 1.64, 6.96], "O36": [5.76, 6.27, 11.53], "O37": [3.07, 11.15, 2.49], "O38": [9.95, 3.52, 11.6], "O39": [9.89, 1.64, 9.59], "O40": [2.86, 3.35, 3.25], "O41": [3.73, 10.82, 9.44], "O42": [1.37, 2.34, 8.55], "O43": [0.93, -0.23, 8.57], "O44": [7.2, 9.99, 6.17], "O45": [10.65, 5.83, 5.38], "O46": [9.45, 0.94, 0.59], "O47": [3.59, 8.78, 3.79], "O48": [9.92, 4.56, 2.79], "O49": [2.41, 6.13, 8.23], "O50": [8.32, 7.53, 9.67], "O51": [2.47, 1.77, 6.2], "O52": [6.78, 0.91, 1.2], "O53": [3.73, 3.32, 7.87], "O54": [5.7, 1.97, 9.26], "O55": [10.0, 10.4, 5.1], "O56": [10.48, 0.89, 3.0], "O57": [1.19, 0.58, 0.6], "O58": [5.08, 2.56, 1.94], "O59": [4.05, 6.93, 2.04], "O60": [4.88, 8.51, 9.91], "O61": [4.96, 5.71, 9.15], "O62": [3.18, 9.71, 0.42], "O63": [10.66, 6.79, 7.75], "O64": [10.86, 9.95, 1.33], "O65": [8.8, 7.97, 5.36], "O66": [7.84, 5.43, 1.69], "O67": [6.12, 7.45, 3.95], "O68": [1.23, 4.86, 1.47], "O69": [7.8, 2.2, 10.7], "O70": [1.63, 10.22, 4.55], "O71": [11.0, 8.53, 3.45], "O72": [11.0, 3.1, 4.73], "Si73": [10.66, 0.35, 1.49], "Si74": [2.9, 11.24, 0.87], "Si75": [9.88, 7.08, 6.23], "Si76": [3.12, 10.29, 3.84], "Si77": [0.23, 1.2, 8.3], "Si78": [0.4, 9.18, 4.62], "Si79": [2.58, 10.24, 8.44], "Si80": [10.16, 8.69, 2.05], "Si81": [5.18, 10.12, 9.76], "Si82": [7.49, 10.5, 7.68], "Si83": [3.55, 0.56, 6.19], "Si84": [9.39, 2.11, 11.12], "Si85": [8.33, 4.58, 2.99], "Si86": [2.26, 2.92, 7.33], "Si87": [5.08, 2.43, 7.86], "Si88": [4.44, 3.47, 3.1], "Si89": [5.85, 5.13, 10.37], "Zr90": [9.0, 5.82, 9.06], "Zr91": [6.68, 3.81, 5.23], "Zr92": [5.59, 1.87, 11.45], "Zr93": [1.73, 6.25, 6.35], "Zr94": [6.93, 6.95, 5.8], "Zr95": [4.05, 6.89, 4.14], "Zr96": [7.11, 10.05, 0.98], "Zr97": [1.15, 4.36, 3.39], "Zr98": [10.35, 5.33, 0.81], "Zr99": [8.01, 9.9, 4.4], "Zr100": [7.82, 2.53, 8.68], "Zr101": [4.26, 7.27, 8.21], "Zr102": [1.16, 7.15, 9.56], "Zr103": [3.88, 7.88, 0.24], "Zr104": [9.87, 1.35, 4.86], "Zr105": [10.11, 4.05, 6.37], "Zr106": [6.4, 1.32, 3.09], "Zr107": [6.13, 6.57, 1.91], "Sb108": [9.07, 8.97, 9.78]}}, "gap_in_hse06_ev": 5.34, "gap_in_r2scan_ev": 4.04, "levels": [{"charges": "+1/0", "above_valence_edge_in_hse06_ev": 3.26, "below_conduction_edge_in_hse06_ev": 2.08, "above_valence_edge_in_r2scan_ev": 2.29}, {"charges": "0/−1", "above_valence_edge_in_hse06_ev": 2.17, "below_conduction_edge_in_hse06_ev": 3.17, "above_valence_edge_in_r2scan_ev": 1.41}, {"charges": "+1/−1", "above_valence_edge_in_hse06_ev": 2.71, "below_conduction_edge_in_hse06_ev": 2.63, "above_valence_edge_in_r2scan_ev": 1.85}], "vertical_levels": [{"from_charge": "+1", "to_charge": "0", "above_valence_edge_in_hse06_ev": 5.24, "below_conduction_edge_in_hse06_ev": 0.1}, {"from_charge": "0", "to_charge": "+1", "above_valence_edge_in_hse06_ev": 1.16, "below_conduction_edge_in_hse06_ev": 4.18}, {"from_charge": "0", "to_charge": "−1", "above_valence_edge_in_hse06_ev": 4.52, "below_conduction_edge_in_hse06_ev": 0.82}, {"from_charge": "−1", "to_charge": "0", "above_valence_edge_in_hse06_ev": 0.8, "below_conduction_edge_in_hse06_ev": 4.53}], "u_by_charge_in_hse06_ev": {"0": -1.09}, "states_in_hse06": [{"charge": "+1", "unpaired_electrons": 0, "lowest_of_the_charges_tried_at_fermi_levels": "below 2.71 eV", "formation_energy_in_r2scan_ev": 4.16, "correction_included_in_hse06_ev": 0.34, "bonds_of_the_added_Sb": "O at 1.83, O at 1.83, O at 1.86, O at 1.88 Å", "unpaired_electrons_tried_in_either_method": [0], "starts": {"HSE06": 1, "r²SCAN": 9}, "largest_force_ev_per_angstrom": 0.018, "relaxed_positions_of_atoms_that_moved_over_0.15_angstrom": {"O2": [5.75, 5.31, 5.89], "O3": [2.14, 5.77, 4.28], "O8": [10.94, 8.94, 10.02], "O11": [8.55, 10.06, 11.26], "O15": [8.43, 6.33, 7.09], "O23": [6.27, 10.25, 8.59], "O25": [8.77, 9.6, 8.08], "O33": [5.79, 7.83, 7.11], "O44": [7.1, 10.15, 6.1], "O45": [10.51, 5.83, 5.63], "O46": [9.49, 1.09, 0.66], "O50": [8.18, 7.45, 9.91], "O63": [10.59, 6.95, 7.88], "O67": [5.97, 7.37, 3.93], "Si75": [9.77, 7.16, 6.36], "Zr95": [3.9, 6.92, 4.04], "Zr96": [6.96, 10.05, 1.11], "Zr105": [10.24, 3.92, 6.38]}}, {"charge": "0", "unpaired_electrons": 1, "carriers": "on or beside the defect", "formation_energy_in_r2scan_ev": 6.45, "bonds_of_the_added_Sb": "O at 1.88, O at 1.92, O at 1.93, O at 2.03 Å", "atoms_with_most_spin": [{"atom": "Sb108", "spin": 0.41}, {"atom": "O25", "spin": 0.23, "from_the_added_atom_angstrom": 2.0, "bonds": "Si at 1.64, Sb at 2.03 Å"}, {"atom": "O11", "spin": 0.19, "from_the_added_atom_angstrom": 1.9, "bonds": "Zr at 1.93, Sb at 1.93 Å"}], "unpaired_electrons_tried_in_either_method": [1], "starts": {"HSE06": 2, "r²SCAN": 14}, "largest_force_ev_per_angstrom": 0.022, "relaxed_positions_of_atoms_that_moved_over_0.15_angstrom": {"O2": [5.75, 5.29, 5.9], "O3": [2.14, 5.75, 4.31], "O8": [10.87, 8.93, 9.95], "O11": [8.66, 9.49, 11.69], "O14": [5.84, 8.36, 1.23], "O15": [8.44, 6.28, 7.04], "O19": [8.56, 9.08, 2.6], "O23": [6.26, 10.19, 8.54], "O25": [8.72, 9.45, 7.8], "O33": [5.78, 7.77, 7.14], "O44": [6.95, 10.14, 6.03], "O45": [10.52, 5.85, 5.59], "O59": [3.9, 6.86, 2.0], "O67": [5.93, 7.33, 3.94], "Si75": [9.76, 7.17, 6.36], "Si82": [7.47, 10.46, 7.52], "Zr95": [3.88, 6.92, 4.06], "Zr96": [6.94, 9.98, 1.15], "Sb108": [9.04, 9.35, 9.8]}}, {"charge": "−1", "unpaired_electrons": 0, "carriers": "on or beside the defect", "lowest_of_the_charges_tried_at_fermi_levels": "above 2.71 eV", "formation_energy_in_r2scan_ev": 7.86, "correction_included_in_hse06_ev": -0.04, "bonds_of_the_added_Sb": "O at 1.92, O at 1.93, O at 1.96 Å", "unpaired_electrons_tried_in_either_method": [0, 2], "starts": {"HSE06": 1, "r²SCAN": 17}, "largest_force_ev_per_angstrom": 0.046, "relaxed_positions_of_atoms_that_moved_over_0.15_angstrom": {"O1": [8.62, 2.76, 6.04], "O2": [5.92, 5.14, 5.93], "O3": [2.08, 5.78, 4.29], "O4": [2.64, 6.86, 10.9], "O6": [0.43, 8.3, 5.89], "O7": [3.05, 10.55, 6.81], "O8": [11.17, 8.94, 10.34], "O9": [8.0, 0.35, 7.54], "O10": [6.55, 2.91, 7.46], "O11": [8.75, 9.53, 11.75], "O14": [5.88, 8.35, 1.22], "O15": [8.56, 6.39, 7.13], "O17": [9.44, 4.05, 8.15], "O18": [8.25, 5.04, 4.8], "O19": [8.55, 9.04, 2.61], "O20": [4.87, 4.95, 3.15], "O22": [7.69, 3.17, 3.31], "O23": [6.68, 9.82, 8.63], "O24": [3.47, 7.02, 6.12], "O25": [8.99, 9.01, 7.41], "O27": [6.03, 10.55, 11.0], "O29": [7.47, 5.2, 10.07], "O30": [5.55, 3.68, 11.06], "O32": [4.03, 11.33, 4.61], "O33": [5.84, 7.59, 7.19], "O34": [2.59, 8.55, 8.47], "O35": [10.47, 1.46, 7.19], "O36": [5.53, 6.15, 11.66], "O37": [3.12, 10.96, 2.35], "O38": [9.74, 3.65, 11.63], "O39": [10.2, 1.76, 9.64], "O40": [2.85, 3.18, 3.31], "O41": [4.11, 10.58, 9.14], "O42": [1.6, 2.4, 8.47], "O43": [1.24, -0.19, 8.76], "O44": [6.9, 9.82, 6.0], "O45": [10.54, 6.22, 5.65], "O47": [3.42, 8.8, 3.96], "O50": [8.65, 7.78, 9.78], "O51": [2.45, 1.85, 6.08], "O53": [3.87, 3.36, 7.62], "O54": [5.26, 1.67, 9.33], "O56": [10.4, 1.16, 2.98], "O59": [3.85, 7.03, 2.06], "O60": [4.98, 8.29, 9.89], "O61": [5.03, 5.54, 9.16], "O62": [3.04, 9.66, 0.19], "O63": [10.76, 7.09, 7.94], "O64": [10.73, 10.09, 1.57], "O65": [8.69, 7.99, 5.2], "O66": [7.72, 5.56, 2.13], "O67": [5.91, 7.23, 4.01], "O68": [1.29, 4.71, 1.41], "O69": [7.92, 2.13, 10.23], "O70": [1.53, 10.41, 4.42], "O72": [10.84, 3.25, 4.8], "Si73": [10.6, 0.49, 1.52], "Si75": [9.71, 7.64, 6.57], "Si77": [0.53, 1.2, 8.39], "Si79": [2.77, 10.14, 8.35], "Si81": [5.46, 9.85, 9.67], "Si82": [7.69, 10.02, 7.4], "Si84": [9.35, 2.23, 11.02], "Si85": [8.43, 4.61, 3.21], "Si86": [2.34, 3.05, 7.19], "Si87": [5.09, 2.29, 7.9], "Zr90": [9.01, 6.01, 9.18], "Zr91": [6.76, 3.54, 5.44], "Zr92": [5.59, 1.75, 11.3], "Zr93": [1.58, 6.36, 6.4], "Zr95": [3.82, 6.9, 4.09], "Zr96": [6.99, 9.97, 1.1], "Zr100": [8.49, 2.13, 8.17], "Zr101": [4.25, 7.05, 8.22], "Zr105": [9.96, 4.43, 6.26], "Zr106": [6.52, 1.41, 2.95], "Zr107": [5.94, 6.48, 1.99], "Sb108": [9.41, 9.58, 9.93]}}]}